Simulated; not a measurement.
{"formula": "SrHfS3", "space_group": "C2/m", "property": "refractive index and optical absorption", "method": {"name": "r²SCAN by independent particles, moved to HSE06's gap, without excitons, local fields, phonons or spin–orbit coupling", "program": "dft", "known_error": "In our tests on 54 crystals with direct gaps over 1.2 eV, it missed the refractive index measured below the gap by 3% on average, while Abbe numbers were about a quarter too high, and absorption near the edge was often only half the measured."}, "notes": ["The onsets share the error of HSE06's gap. In our tests on 150 semiconductors to which it gave 1 to 4 eV, HSE06 missed the measured gap by 0.3 eV on average, and was up to about 1 eV too narrow in ionic ones.", "Coordinates of k are in the reciprocal axes of the conventional cell.", "The remaining notes are on the crystal's structure and ground state.", "The gap in r²SCAN is typically 20 to 30% too narrow, by our tests."], "caution": "Some of these results are doubtful; see the notes after them.", "structure": {"cell": {"a": 15.053, "b": 3.783, "c": 8.58, "beta": 93.17}, "sites": [["Sr", "4i", 0.1065, 0, 0.4077], ["Hf", "4i", 0.3167, 0, 0.1611], ["S", "4i", 0.1498, 0, 0.0258], ["S", "4i", 0.2487, 0, 0.6739], ["S", "4i", 0.4537, 0, 0.3218]], "relaxed_in": "r²SCAN", "starting_structure": "a calculated one from the Alexandria database"}, "values": {"refractive_index_at_long_wavelengths": 2.46, "electronic_permittivity": 6.07, "refractive_index_at_589_nm": 2.68, "refractive_index_at_589_nm_by_polarisation": {"at 36° from a": 2.48, "at 40° from c": 2.73, "along b": 2.83}, "birefringence_at_long_wavelengths": 0.205, "birefringence_at_589_nm": 0.352, "abbe_number": null, "onset_of_direct_absorption_at_1_per_μm_eV": 2.46, "onset_above_band_gap_eV": 0.53, "onset_of_direct_absorption_at_10_per_μm_eV": 3.35, "direct_absorption_at_589_nm_per_μm": 0.29, "efficiency_of_an_ideal_solar_cell_0.5_μm_thick_by_direct_absorption_percent": 13.2}, "ground_state": {"method": "r²SCAN", "program": "dft", "energy_above_hull_meV_per_atom": 60, "magnetic_order": "none"}, "notes_on_the_results": {"notes": ["Every transition is moved up by 0.52 eV, which makes the least direct gap 2.02 eV, as in HSE06. The band gap in HSE06 is 1.93 eV, and without phonons nothing is absorbed between the two.", "The transition across r²SCAN's least direct gap, at the zone-boundary point k = (1, 0, 0), is forbidden or nearly so: its Kane energy 2|p|²/m is under 0.01 eV. The first transition at that point whose mean Kane energy is 1 eV or more lies 1.52 eV higher.", "Direct absorption that is under 1 per μm, but can still matter in a thick piece, begins at the least direct gap of 2.02 eV.", "Some polarisation reaches 1 per μm at 2.16 eV, and at 2.76 eV all of them do, a spread of 0.60 eV. The first polarisation lies along b and the last at 24° from a, 90° apart.", "Up to 9 eV, the mean ε₂, smoothed by 0.1 eV, has peaks of 7.9 at 3.9 eV and 7.9 at 6.9 eV.", "Light of 589 nm lies above the direct gap, so the index there is the real part of a complex one, which we haven't tested and which can change fast with the wavelength. The mean index rises by 0.2090 from 656 to 486 nm, for an Abbe number of 8.1, which doesn't count, since the crystal absorbs at or near those wavelengths.", "Sunlight (AM1.5G) offers 16.3 mA/cm² above the band gap of 1.93 eV, of which a film 500 nm thick on a mirror, with no reflection at its front, absorbs 8.9 by direct transitions. With only the radiative loss of a perfect absorber with that gap, a film's efficiency would be 13.2%.", "The remaining notes are on the crystal's structure and ground state.", "The crystal lies 60 meV per atom above another structure of this formula, one from OQMD in space group Pnma."]}, "run_times": {"this_property": ["HSE06 single point with band energies (10 atoms, 80 k-points, bands at 2 k-points): 25 s on 16 vCPUs (AMD EPYC).", "r²SCAN single point with independent-particle optics (10 atoms, 80 k-points, 120 bands, k·p interpolation between the k-points): 82 s on 4 vCPUs (Intel Xeon).", "r²SCAN single point with independent-particle optics (10 atoms, 80 k-points, 1 k-point for the optics, 36 empty bands): 40 s on 4 vCPUs (Intel Xeon).", "Together these used 15 vCPU-minutes."]}}